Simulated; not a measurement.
{"property": "XPS core-level shifts at a defect", "host": "silicon", "formula": "Si", "space_group": "Fd-3m", "defect": "an interstitial H", "symbol": "H_i(-1)", "charge": -1, "series": ["Core-level shifts of the host's atoms around an interstitial guest in silicon"], "method": "Every value is calculated by DFT, and not measured, in the plane-wave PAW program VASP 6.6.1. The cell has 216 sites, on a lattice from r²SCAN in our DFT code, with one mean-value k-point, a cutoff of 320 eV and the PAW files H and Si_GW. The start is the lowest state of this charge in an earlier search of many sites, shapes and spins, in r²SCAN and HSE06. Its relaxation is in the meta-GGA r²SCAN, as a closed shell. That state's bonds, charges and core levels are used to choose at most three atoms, within 5.5 Å of the defect. On that structure, r²SCAN, the screened hybrid HSE06 and the GGA PBEsol give each one's binding energy as the difference of two total energies (ΔSCF), without and with a whole core hole. Its electron leaves the cell, the valence electrons relax, and the atoms and the other core electrons are held. The hole has no spin, and there is no spin–orbit coupling. Such an energy holds a constant of the PAW file, so only its shift is given, from a reference in the same supercell. Our own code aligns each cell with the perfect one by its far atoms' core levels, and takes out the potential of a charged defect's images, as Kumagai and Oba's point charges (Phys. Rev. B 89, 195205) in the crystal's calculated static permittivity. The warm-ups start from neutral atoms' density, which in a charged cell draws a harmless warning from VASP's mixer (BRMIX).", "definitions": "A positive shift is to a higher binding energy. It's that between two peaks of one sample, with one Fermi level, in the limit of few defects. A defect that moves the Fermi level also moves all the peaks together, which isn't counted. A charged defect's own potential is counted, with no screening by free carriers or by a nearby defect of the other sign. The initial-state part is from the Kohn–Sham core level in the ground state, and the screening part is the rest, which is negative where the electrons screen the hole better than at the reference. The final state is the one that an SCF with a closed shell reached, and there are no satellites, widths or intensities. Few atoms lie beside a dilute defect, so a shift doesn't show that its peak could be seen. A small v is a vacancy.", "lab_check": "This method missed its lab check, whose mark was a mean miss of 25%. On 36 shifts of a host's atom with one or two known bonds changed, r²SCAN's mean miss was 0.63 eV, or 56% of the measured shifts' mean size (59% in HSE06 and 52% in PBEsol). Of the 34 that were measured at 0.3 eV or more, it gave 33 the right sign and 1 almost no shift, but it gave the smaller shift of Si–H in silicon the wrong sign. All are lines of O, C, Si, Ge or As, so no metal's line was checked, and none was measured at a lone defect in a bulk crystal. They are of the same bond at a surface, at an interface or in a film, where its strain, screening and charge differ. Our shift was too large in 13 of the 14 where our defect was charged (mostly O–H), and too small in 15 of the 22 where it was neutral. On 6 shifts between two forms of a guest, mostly in heavily doped or implanted samples, r²SCAN's mean miss was 2.55 eV (89%), with every sign right. Most of that miss is from two shifts in SiO₂ between forms of opposite charge, which it made about 2.5 times too large.", "known_error": "In our tests in r²SCAN, a cell about twice as large moved 35 shifts at 16 charged defects by a mean 0.02 eV (1.5% of their mean size) and at most 0.08, and 12 shifts at 6 neutral ones by a mean 0.04 eV (6%) and at most 0.15, at a deep defect in silicon. A cutoff of 600 eV with harder PAW files for the light elements moved 20 shifts by a mean 0.01 eV (0.7%). Like atoms' core levels in the perfect cells differ by up to 0.04 eV, and mostly by under 0.01, so a shift of under 0.1 eV means little. Searching 61 defects again, with three times the random moves, found a lower state at 7 of their 183 stable charges (4%).", "notes": ["H has no core level.", "With one k-point, atoms that should be alike beside a deep defect in silicon can differ in their places and shifts, and the most shifted of them is the one given. ", "In our tests on a few gas molecules, the frozen core of this PAW file for Si made Si 2p shifts about 10% larger than all-electron ΔSCF's in PySCF with bonds to F or Cl, and about 20% with bonds to O."], "lines": [{"line": "Si 2p", "atom": "Si2", "which": "the Si whose bonds the defect changes most, or one of several such, which is on or near a site of its own, 1.7 Å from the nearest part of the defect", "neighbours_in_r²SCAN": "1 H at 1.68 Å and 4 Si at 2.34 to 2.53 Å", "against": "the line of Si in the perfect crystal", "shift_eV": {"r²SCAN": -0.44, "HSE06": -0.45, "PBEsol": -0.41}, "agreement_between_methods": "The three methods agree on the sign. They span 0.04 eV, or 9% of their mean size.", "parts_in_r²SCAN_eV": {"initial_state": -0.45, "screening": 0.01}, "alignment_and_images_included_in_r²SCAN_eV": -0.2, "reference_sites_in_r²SCAN": [{"neighbours": "4 Si at 2.36 Å"}]}], "structure_in_r²SCAN": {"shape": "One H lies between the sites, with 1 Si at 1.68 Å.", "largest_force_eV_per_Å": 0.03, "triplet_above_the_closed_shell_at_this_structure_and_k_point_eV": 0.92, "nearest_and_most_shifted_atoms": {"columns": "atom, x, y and z (Å from the defect's middle), and initial-state shift (eV; Si 2p) from its own site in the perfect crystal, or for one of the defect's own atoms from its reference", "rows": ["H1 0.000 0.000 0.000 –", "Si2 0.974 0.971 -0.974 -0.45", "Si3 -1.543 1.181 1.543 -0.34", "Si4 1.183 -1.546 1.544 -0.34", "Si5 -1.544 -1.546 -1.183 -0.34", "Si6 -0.218 2.597 0.218 -0.48", "Si7 2.599 -0.221 0.218 -0.48", "Si8 -0.218 -0.221 -2.599 -0.48", "Si9 -0.179 -0.182 2.899 -0.27", "Si10 -2.899 -0.182 0.179 -0.27", "Si11 -0.179 -2.901 0.180 -0.27", "Si12 2.436 2.433 -2.436 -0.59", "Si13 1.176 3.918 1.557 -0.27", "Si14 -1.556 3.919 -1.176 -0.27", "Si15 3.921 1.173 1.557 -0.27", "Si16 -1.556 1.173 -3.921 -0.27"]}, "primitive_cell_Å": ["0.0000 2.7221 -2.7221", "-2.7221 -2.7221 0.0000", "0.0000 2.7221 2.7221"], "supercell_matrix": [[-3, -6, -3], [-3, 0, 3], [-3, 0, -3]], "nearest_image_Å": 16.3}, "run_times": ["r²SCAN relaxation in VASP, with core levels and a triplet's single point (217 atoms): 1,202 s on 16 vCPUs (AMD EPYC).", "r²SCAN relaxation of the perfect cell in VASP, with core levels and Bader charges (216 atoms): 466 s on 16 vCPUs (AMD EPYC).", "r²SCAN single point in VASP, and its Bader charges in critic2 (216 atoms): 447 s on 16 vCPUs (Intel Xeon).", "r²SCAN single points without a core hole and with each, in VASP, from a semilocal warm-up, 2 runs (216 to 217 atoms): 488 to 946 s each on 16 vCPUs (Intel Xeon).", "HSE06 single point without a core hole, in VASP, from a semilocal warm-up, 2 runs (216 to 217 atoms): 850 to 1,251 s each on 16 vCPUs (AMD EPYC).", "HSE06 single point with a core hole, in VASP, from a semilocal warm-up, 2 runs (216 to 217 atoms): 870 to 1,686 s each on 16 vCPUs (AMD EPYC).", "PBEsol single points without a core hole and with each, in VASP, from a semilocal warm-up, 2 runs (216 to 217 atoms): 221 to 297 s each on 16 vCPUs (AMD EPYC, Intel Xeon).", "PBEsol single point without a core hole, in VASP, from a semilocal warm-up (216 atoms): 156 s on 16 vCPUs (AMD EPYC)."]}